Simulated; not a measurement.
{"formula": "Li2FeP2O7", "space_group": "P2_1", "property": "Bader charges", "method": {"name": "r²SCAN+U (U = 2.5 eV on Fe), with Bader's analysis of the density", "program": "our DFT code", "known_error": "In our tests on over 100 crystals, our DFT code's and VASP's mean charges of an element differed by 0.01 e in the median, and by about 0.3 e at most, in perchlorates, where our DFT code's match a calculation with all the electrons."}, "notes": ["A Bader charge is not an oxidation state: in a salt it's usually smaller, and in an alloy it also counts how the atoms share the space.", "Our own script averages the atoms' charges, and gives any maximum of the density on a bond between two like atoms of a non-metal or metalloid to those atoms.", "The remaining notes are on the crystal's structure and ground state.", "In our tests on oxides, the gap in r²SCAN with a U missed measured ones by 0.5 eV on average, and was about as often too wide as too narrow.", "r²SCAN+U can choose the wrong magnetic order, or give one to a crystal that really has none."], "caution": "The crystal's structure or ground state is in some doubt; see the notes after the results.", "structure": {"cell": {"a": 5.045, "b": 8.256, "c": 7.08, "beta": 109.83}, "sites": [["Li", "2a", 0.1694, 0, 0.1485], ["Li", "2a", 0.289, 0.6795, 0.6023], ["Fe", "2a", 0.2046, 0.3555, 0.2233], ["P", "2a", 0.2021, 0.0569, 0.5808], ["P", "2a", 0.3956, 0.6662, 0.0232], ["O", "2a", 0.0776, 0.53, 0.3865], ["O", "2a", 0.1405, 0.1503, 0.3844], ["O", "2a", 0.2122, 0.8155, 0.9959], ["O", "2a", 0.2301, 0.5101, 0.0048], ["O", "2a", 0.3669, 0.9031, 0.584], ["O", "2a", 0.3878, 0.1792, 0.7501], ["O", "2a", 0.4335, 0.1635, 0.1188]], "relaxed_in": "r²SCAN+U (U = 2.5 eV on Fe)", "starting_structure": "a calculated one from the Materials Project"}, "values": {"mean_charges_e": {"Li": 0.91, "Fe": 1.56, "P": 3.88, "O": -1.59}, "mean_basin_volumes_Å3": {"Li": 3.4, "Fe": 9.6, "P": 2.8, "O": 16.5}}, "ground_state": {"method": "r²SCAN+U", "program": "our DFT code", "energy_above_hull_meV_per_atom": 13, "magnetic_order": "antiferromagnetic"}, "notes_on_the_results": {"notes": ["The remaining notes are on the crystal's structure and ground state.", "Another structure of this formula, one from the Materials Project in space group P2_1/c, lies 13 meV per atom below the crystal."]}, "run_times": {"this_property": ["Our DFT code, r²SCAN+U single point with Bader charges (24 atoms, 144 k-points, spin-polarised): 2.6 min on 16 vCPUs (Intel Xeon)."]}}